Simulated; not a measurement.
{"formula": "InI", "space_group": "Cmcm", "property": "relaxed structure and ground state", "method": {"name": "LAK", "program": "VASP 6.6.1", "in_general": "The crystal is relaxed with density functional theory in VASP, a plane-wave PAW code, using LAK, a meta-GGA functional, with spin. DFT starts from a learned potential's guess (PET-MAD or PET-OMat) where that lies near the starting structure, and from the starting structure too where the guess goes far. A few collinear magnetic orders are tried wherever a moment survives, and the relaxation keeps the starting symmetry unless such an order lowers it. All this is at 0 K, for perfectly ordered crystals, without zero-point energy, spin–orbit coupling, a Hubbard U or long-range dispersion forces. VASP gives the energies, forces and stresses, and our own optimiser moves the atoms and the cell, with the stress corrected for the finite cutoff.", "caveats": ["Spin–orbit coupling, which is left out, may narrow this gap. In our tests on 207 iodides, pooled over methods from PBE and r²SCAN to hybrids and G₀W₀, it took 0.2 eV off the gap in the median, and up to 0.5."]}, "structure": {"cell": {"a": 4.978, "b": 13.592, "c": 5.164}, "sites": [["In", "4c", 0, 0.1145, 0.25], ["I", "4c", 0, 0.3539, 0.25]], "relaxed_in": "LAK", "starting_structure": "a measured one from the Crystallography Open Database", "before_relaxation": {"space_group": "Cmcm", "cell": {"a": 4.763, "b": 12.781, "c": 4.909}, "sites": [["In", "4c", 0, 0.1014, 0.25], ["I", "4c", 0, 0.3557, 0.25]]}}, "values": {"volume_Å3_per_atom": 43.68, "density_g_per_cm3": 4.6, "formation_energy_eV_per_atom": -0.664, "band_gap_eV": 2.17, "least_direct_gap_eV": 2.17, "magnetic_order": "none"}, "measured": ["Measured at an unlisted temperature: a = 4.763 Å, b = 12.781 Å and c = 4.909 Å (Meyer and Staffel, Zeitschrift für anorganische und allgemeine Chemie 574, 114, 1989; COD 1541230). The relaxed volume is 16.9% larger. In the measured cell, the relaxed fractional coordinates put every atom within 0.17 Å of its measured place."], "notes_on_the_results": {"notes": ["Relaxed InI: space group Cmcm, 4 atoms in the primitive cell, 43.68 Å³ per atom, 4.60 g/cm³", "Neighbours: In has 5 I (1 at 3.25 and 4 at 3.61 Å) [2 more I at 4.33 Å]. I has 5 In (1 at 3.25 and 4 at 3.61 Å).", "The strongest bonds, judged by their lengths, form layers, and the shortest contact between those is In–In at 4.05 Å.", "Formation energy: −0.664 eV per atom, from tetragonal In (space group I4/mmm) and solid I₂ (space group Cmce).", "Magnetism: no moments survive from a start with parallel spins.", "Band gap (LAK): 2.17 eV, direct, at a point near k = (0, 1, 0.38). Spin–orbit coupling, which is left out, may narrow this gap. In our tests on 207 iodides, pooled over methods from PBE and r²SCAN to hybrids and G₀W₀, it took 0.2 eV off the gap in the median, and up to 0.5. Here k is in the reciprocal axes of the conventional cell."]}, "run_times": {"this_calculation": ["VASP, LAK single point (4 atoms, 36 k-points, spin-polarised, light settings): 71 s on 4 vCPUs (AMD EPYC).", "The learned potential PET-OMat, finite-difference Hessian to precondition DFT's relaxation, 3 runs (4 atoms): 8 to 11 s each on 4 vCPUs, summing to 27 s.", "VASP, LAK relaxation, 3 runs (4 atoms, 7 steps): from 6.4 min (36 k-points) to 11 min (120 k-points) on 4 vCPUs (AMD EPYC), summing to 24 min.", "VASP, LAK single point with band energies (4 atoms, 75 k-points, bands at 88 k-points): 4.5 min on 4 vCPUs (AMD EPYC).", "Together these used 2.0 vCPU-hours."]}}